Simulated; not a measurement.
{"formula": "Gd3Bi0.25Sb0.75O3", "space_group": "C2/m", "property": "random alloy", "of": {"alloy": "Gd3Bi1-xSbxO3", "x": 0.75}, "method": {"name": "r²SCAN on a special quasirandom cell of 112 atoms, at 0 K and without the entropy of mixing; the gap is HSE06's without spin–orbit coupling, from that cell's highest filled level to its lowest empty one", "program": "The DFT code, and icet 4.0 for the arrangement", "known_error": "We have no test on such alloys, and in our tests on seven alloys with a gap and no moments, whose interaction parameters were between 0 and 0.25 eV, those lay 0.03 eV from measured or fitted values on average, usually above."}, "notes": ["In our tests two codes' mixing energies differed by up to 1.3 meV per atom, which here would be 0.05 eV in the interaction parameter.", "r²SCAN can choose the wrong magnetic order for an end member, or give one to a crystal that really has none.", "Spin–orbit coupling is left out, which may narrow the gap.", "The cell holds only 4 Bi atoms, so it is a rough stand-in for a random alloy."], "values": {"band_gap_eV": null, "mixing_energy_meV_per_atom": 0.2, "interaction_parameter_eV_per_shared_site": 0.009, "formation_energy_eV_per_atom": -3.014, "net_spin_moment_μB_per_atom": 0.0, "mean_sizes_of_spin_moments_in_atomic_spheres_μB": {"Gd": 6.84}, "density_g_per_cm3": 8.12, "volume_Å3_per_atom": 19.38, "volume_above_vegards_law_percent": 0.0}, "structure": {"cell": {"a": 13.282, "b": 3.921, "c": 11.865, "beta": 118.61}, "sites": [["Gd", "4i", 0.12, 0, 0.4418], ["Gd", "4i", 0.1288, 0, 0.9002], ["Gd", "4i", 0.345, 0, 0.7937], [{"Bi": 0.25, "Sb": 0.75}, "4i", 0.3797, 0, 0.319], ["O", "4i", 0.063, 0, 0.1967], ["O", "4i", 0.3104, 0, 0.5906], ["O", "4i", 0.3381, 0, 0.9868]], "relaxed_in": "r²SCAN", "starting_structure": "one between the relaxed Gd3BiO3 and Gd3SbO3, both begun in the structure of Gd3BiO3, which is a calculated one from the Materials Project"}, "ground_state": {"method": "r²SCAN", "program": "dft", "energy_above_hull_meV_per_atom": 12}, "notes_on_the_results": {"notes": ["Its gap in HSE06 has no value. The magnetic cell is over our size limit for HSE06, of about 1370 valence electrons.", "Among measured and predicted phases the hull is of Gd2O3 (Ia-3), GdSb (Fm-3m) and GdBi (Fm-3m), and lies 12 meV per atom below the end members in this structure, from which the mixing energy is taken.", "The cell's spins were started in the antiferromagnetic order that was found for Gd3SbO3. No other start was tried, so a lower state may exist, and a real alloy's spins may be disordered. The mixing energy is taken from each end member's own lowest state, which for Gd3BiO3 is antiferromagnetic.", "The structure is the supercell's average, in Gd3BiO3's symmetry, and the atoms lie up to 0.03 Å from its sites. A learned potential took the relaxation's first steps, and DFT finished it.", "The formation energy is relative to ferromagnetic hcp Gd, rhombohedral Bi, rhombohedral Sb and O₂ molecules."]}, "run_times": {"this_property": ["r²SCAN single point, 2 runs (14 atoms, spin-polarised): 21 s (36 k-points) and 62 s (160 k-points) on 4 vCPUs (Intel Xeon).", "r²SCAN single point, 44 runs (spin-polarised): from 8 s (14 atoms, 100 k-points, light settings) to 34 s (28 atoms, 80 k-points) on 16 vCPUs, summing to 12 min.", "r²SCAN relaxation (14 atoms, 160 k-points, spin-polarised, 7 steps): 8.9 min on 4 vCPUs (AMD EPYC 7R43).", "r²SCAN single point with band energies, 4 runs (28 atoms, spin-polarised): from 26 s (24 k-points, bands at 14 k-points) to 2.3 min (80 k-points, bands at 145 k-points) on 16 vCPUs (AMD EPYC), summing to 4.5 min.", "r²SCAN+SOC single point with band energies (28 atoms, 24 k-points, bands at 14 k-points): 18 min on 16 vCPUs (AMD EPYC).", "The learned potential PET-OMat, first guess at the structure, which DFT may not use (14 atoms): 9 s on 4 vCPUs (AMD EPYC).", "r²SCAN single point (14 atoms, 36 k-points, spin-polarised): 25 s on 4 vCPUs (Intel Xeon).", "r²SCAN single point, 46 runs (spin-polarised): from 7 s (14 atoms, 80 k-points, light settings) to 16 min (112 atoms, 3×3×3 k-mesh) on 16 vCPUs, summing to 34 min.", "r²SCAN relaxation, 2 runs (spin-polarised): 25 s (14 atoms, 80 k-points, 5 steps) and 6.1 min (112 atoms, 8 k-points, 6 steps) on 16 vCPUs.", "r²SCAN single point with band energies, 5 runs (spin-polarised): from 55 s (28 atoms, 80 k-points, bands at 15 k-points) to 41 min (112 atoms, 3×3×3 k-mesh, bands at 38 k-points) on 16 vCPUs, summing to 73 min.", "The learned potential PET-OMat, relaxations of the shaken end members, with the choice of their supercell (112 atoms): 47 s on 4 vCPUs (AMD EPYC).", "icet and the learned potential PET-OMat, search for a special quasirandom structure, and its relaxation to start DFT from (112 atoms): 49 s on 4 vCPUs (AMD EPYC).", "Together these used 40 vCPU-hours.", "Of these, the runs added for a random alloy's supercell (methods run: r²SCAN, a learned potential) used 35 vCPU-hours.", "A calculation may also rest on runs that weren't added for it.", "Its runs, timed or not, include those on its pure end members."]}}